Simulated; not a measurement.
{"formula": "HfVCo", "space_group": "Imma", "property": "orbital make-up of the electronic states", "method": {"name": "r²SCAN, with Löwdin's projections of the states", "program": "our DFT code", "known_error": "In our tests on 61 crystals, our DFT code and VASP agreed within 0.05 eV on a centre and 1 point on a share nine times in ten, but another choice of orbitals often changes a share by 10 to 60% of itself, and typically moves a centre by 0.1 eV, or by 0.3 for an early metal's d and 0.7 for a metal's p."}, "notes": ["Our DFT code projects the states on free atoms' orbitals, made orthogonal by Löwdin's method, and our own script averages over energy, so counts and shares are approximate.", "A shell's centre is the mean energy of the middle 80% of its filled states, over all its element's atoms, and its marks are the means around their 10% and 90% points. Its count includes its share of the bonds, so a formally empty shell has one too.", "Energies are from the Fermi level, and states are counted down to −12 eV, or −17 for Hf 5d and V 3d. A shell may have gaps between its marks, so its centre is a mean and needn't be a level. Weight in a distant band can pull a mark far out, and the centre too.", "Densities of states are of both spins, and are converged to about 5%, except beside narrow peaks and in dips. Those at the Fermi level are averaged over about 0.1 eV, so beside a steep edge they take in its tail.", "The rest of the states lies in shells that aren't named, such as most elements' outer s, or in no orbital, as between the atoms. Most metals' empty p shells aren't projected on, so their neighbours' counts and shares take in part of that weight.", "These states are calculated without spin–orbit coupling, which would split Hf 5d.", "The remaining notes are on the crystal's structure and ground state.", "r²SCAN puts the magnetic metals Cr, Fe and Co too low in energy beside many of their compounds, so one that has been made can seem unstable, most of all where that element is among its competing phases."], "structure": {"cell": {"a": 4.852, "b": 5.139, "c": 7.016}, "sites": [["Hf", "4e", 0, 0.25, 0.6247], ["V", "4c", 0.25, 0.25, 0.25], ["Co", "4a", 0, 0, 0]], "relaxed_in": "r²SCAN", "starting_structure": "a calculated one from the Alexandria database"}, "values": {"filled_shells": {"Hf 5d": {"electrons_per_atom": 3.2, "centre_eV": -2.18, "lower_mark_eV": -4.2, "upper_mark_eV": -0.6}, "V 3d": {"electrons_per_atom": 4.0, "centre_eV": -1.78, "lower_mark_eV": -3.7, "upper_mark_eV": -0.4}, "Co 3d": {"electrons_per_atom": 7.8, "centre_eV": -2.13, "lower_mark_eV": -3.4, "upper_mark_eV": -0.9}}, "states_at_the_fermi_level_per_eV_per_atom": 0.71, "mean_states_per_eV_per_atom_in_ranges_from_the_fermi_level": {"−1.5 to 0 eV": 1.17, "−0.3 to 0 eV": 0.8, "0 to 0.3 eV": 0.88, "0 to 1.5 eV": 1.15}, "shares_at_the_fermi_level_percent": {"V 3d": 41, "Co 3d": 27, "Hf 5d": 23, "the rest": 9}, "states_at_the_fermi_level_per_eV_per_atom_of_its_element": {"Hf 5d": 0.49, "V 3d": 0.88, "Co 3d": 0.58}}, "ground_state": {"method": "r²SCAN", "program": "our DFT code", "energy_above_hull_meV_per_atom": 60, "magnetic_order": "none"}, "notes_on_the_results": {"notes": ["Within 1.5 eV of the Fermi level the density of states, per eV and atom and averaged over about 0.1 eV, is highest (2.01) at the lower end of that range. Within 1.5 eV of the Fermi level it is lowest (0.69) at −0.05 eV."]}, "run_times": {"this_property": ["Our DFT code, r²SCAN single point with density of states (6 atoms, 9×9×9 k-mesh, 17×17×17 k-mesh for the density of states): 22 s on 16 vCPUs (AMD EPYC)."]}}